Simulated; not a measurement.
{"step": "Mo(N(CH3)2)3N* → Mo(N(CH3)2)2N* + N(CH3)2*", "face": "β-Mo₂N(001)", "about": "Part of a network of reactions for the thermal atomic layer deposition of Mo2N on itself. The slab was cut from the crystal at rev-vdW-DF2's lattice (a = 4.244, c = 7.987 Å), and is 10.3 Å thick, with its lowest 67% of atoms held and Mo and N outermost. In rev-vdW-DF2 it had the lowest surface energy of 12 endings with the film's own formula, of 8 low-index faces that aren't polar, each in its smallest cell. In rev-vdW-DF2's tests of this slab with Cl, CO and an adatom, a finer k-mesh than the energies' moved an energy of adsorption by up to 0.03 eV (1.3%), a wider cell (where the site was the same) by 0.01 eV (0.4%), and more held layers by 0.01 eV (0.6%), where the percentages are of those energies' mean size. In rev-vdW-DF2 3.5% of the bulk crystal's phonon modes are imaginary, down to 125i cm⁻¹, so it may distort, though this slab didn't. By that functional's static energies this ending would take up more N wherever the film is stable, so a lone fragment here binds to a face that would probably be partly covered. Vibrations are taken on a rigid slab, so by the reduced mass the stretch of a bond to one of its N, other than H's, can be a quarter or more too low. The film is taken to be this form of the crystal, though it may grow in another, or be amorphous.", "method": "Plane-wave PAW DFT in our DFT code. rev-vdW-DF2 made the structures and vibrations, from starts that learned potentials proposed, and r²SCAN+rVV10, optB88-vdW and RPBE are single points on those structures. optB88-vdW is close kin to rev-vdW-DF2, so their agreement shows little, and RPBE has no dispersion, so it binds large fragments too weakly. A star marks what is adsorbed. Each fragment is alone in its cell on a clean face, where a film that grows is crowded and rough. Energies are electronic, with no zero-point energy unless they say so. The slab is Mo108N54, with its lowest 108 atoms held, in a cell of 1.62 nm² by 30 Å, with a dipole correction. Its k-mesh is 2×2 shifted for structures and 2×2 shifted for energies, which are extrapolated from a Gaussian smearing of 0.2 eV. Each energy had a search for lower electronic states. rev-vdW-DF2's also tested for a magnet, and the other methods have spin only where it found one. Wavenumbers are with the slab held still, so by the reduced mass the stretch of a bond to one of its atoms is too low, by up to about half where that atom is much the lighter. Reactants and products are each at their lowest found, and apart, from runs that aren't among those timed here. Atoms count as bonded within 1.22 times the sum of their covalent radii plus 0.1 Å, and hollows of different stacking aren't told apart.", "search": "The learned potential PET-MAD began 18 scans and 40 guesses with the bonds half made, and refined the lowest, which it also tried at 24 other places. Another learned potential climbed from 32 copies of the lowest tops. DFT tried 3 of the lowest paths, and a lower one may exist. Moves between sites and conformers are taken to be faster than the step. One calculator jumped between all these structures, which is the likely cause of any warning on its trajectory's energy.", "known_errors": ["Against 15 barriers of small molecules on Ru, Rh, Ir and NiAl, derived from measurements (three are those of functionals that match molecular beams, one of them RPBE), the mean absolute error was 0.41 eV (46% of the mean size) in rev-vdW-DF2, 0.50 (55%) in r²SCAN+rVV10, 0.35 (39%) in optB88-vdW and 0.16 (18%) in RPBE. On average rev-vdW-DF2 put the 7 from the gas 0.56 eV (77%) too low, the 5 splittings on the surface 0.29 eV (31%) too low and the 3 recombinations 0.28 eV (22%) too high. In rev-vdW-DF2, 29 differences between them of over 0.2 eV (0.87 on average) were 58% off, and 86% had the right sign. So rev-vdW-DF2 missed our pass mark (0.2 eV and 25%, with differences under 50% off and 85% right in sign). RPBE met it. Trends between faces are barely tested. No measured case had a halogen, a precursor or a large ligand, or was on Mo or a silicide.", "In all 26 whole reactions that were checked against tabulated enthalpies (of metal halides, carbonyls and RuO₄), all four methods put the way from the gaseous precursor to the film too far uphill, by a mean 1.6 to 1.9 eV a molecule (47% to 57% of the mean size). Their spread doesn't show this error, and how it's shared among the steps is unknown.", "A random 162 steps were searched again on PET-MAD alone, about three times as hard and from another seed. In rev-vdW-DF2 its top was over 0.1 eV lower (about 14% of a typical barrier) in 24, and that much higher in 11. Only 10 of the lower ones were converged saddles that lead to the products, and those were at most 0.5 eV lower.", "As a test of the program alone, VASP made r²SCAN+rVV10 single points on the same structures for 1099 steps of smaller fragments without spin. Its barriers differed from our DFT code's by a mean 0.004 eV (0.6% of their mean size), and by at most 0.03."], "outcome": "The top is a saddle that was converged on DFT's forces, with a negative curvature along its mode. DFT relaxations from its two sides gave the structures before and after it. Those could stop at 0.05 eV/Å, so either may be a shelf and no true minimum.", "top_above_the_reactants_eV": {"rev-vdW-DF2": 0.65, "r²SCAN+rVV10": 0.7, "optB88-vdW": 0.64, "RPBE": 0.57, "range": "0.13 eV, 20% of their mean size (0.06 eV without RPBE)"}, "reaction_energy_eV": {"rev-vdW-DF2": -0.21, "r²SCAN+rVV10": -0.21, "optB88-vdW": -0.17, "RPBE": 0.03, "range": "0.24 eV, 155% of their mean size (0.04 eV without RPBE)", "signs": "too near zero to tell"}, "rates": {"about": "By transition-state theory, at kT/h over the highest in free energy of the top and the two sides, with no tunnelling, diffusion or count of equivalent paths. Where two fragments meet, a constant is per site, and is to be multiplied by both coverages. The adsorbate's atoms vibrate harmonically on a rigid slab, with imaginary modes and those under 50 cm⁻¹ raised to that, which understates the entropy of what is loosely bound.", "°C": [200, 300, 400], "forward": {"rev-vdW-DF2_zero_point_change_to_the_top_eV": -0.03, "rev-vdW-DF2_prefactor_over_the_top_at_300_°C_per_s": "1.1e+13", "log10_rate_constant_per_s": {"rev-vdW-DF2": [6.4, 7.6, 8.4], "r²SCAN+rVV10": [5.9, 7.2, 8.1], "optB88-vdW": [6.5, 7.7, 8.5], "RPBE": [7.3, 8.3, 9.1], "range": [1.4, 1.1, 1.0], "range_without_RPBE": [0.6, 0.5, 0.4]}}, "backward": {"rev-vdW-DF2_zero_point_change_to_the_top_eV": -0.04, "rev-vdW-DF2_prefactor_over_the_top_at_300_°C_per_s": "2.6e+13", "log10_rate_constant_per_s": {"rev-vdW-DF2": [4.7, 6.2, 7.4], "r²SCAN+rVV10": [4.2, 5.8, 7.0], "optB88-vdW": [5.1, 6.6, 7.7], "RPBE": [8.0, 9.0, 9.7], "range": [3.8, 3.2, 2.7], "range_without_RPBE": [0.9, 0.8, 0.7]}}}, "in_rev-vdW-DF2": {"apart": {"Mo(N(CH3)2)3N*": "Mo to 4 Mo; N to 1 Mo (×3)", "Mo(N(CH3)2)2N*": "Mo to 4 Mo; N to 1 Mo (×3)", "N(CH3)2*": "N to 2 Mo"}, "along_the_path": {"before": {"eV_against_the_top_on_the_structures_mesh": -0.65, "parting_Mo1–N6_Å": 2.24, "bonded": "Mo to 4 Mo; N to 1 Mo (×3)"}, "top": {"eV_against_the_top_on_the_structures_mesh": 0.0, "parting_Mo1–N6_Å": 3.27, "bonded": "Mo to 4 Mo; N to 1 Mo (×3)"}, "after": {"eV_against_the_top_on_the_structures_mesh": -0.23, "parting_Mo1–N6_Å": 3.67, "bonded": "Mo to 4 Mo; N to 2 Mo; N to 1 Mo (×2)"}}, "at_the_top": {"bonds_to_the_slab_Å": {"Mo1–Mo(s)": [2.86, 2.96, 2.99, 3.0], "N6–Mo(s)": [2.11], "N15–Mo(s)": [2.18], "N29–Mo(s)": [2.06]}, "own_bonds_Å": {"C2–N6": 1.47, "N6–C7": 1.45, "Mo1–N15": 2.12, "C11–N15": 1.47, "N15–C16": 1.48, "Mo1–N24": 1.98, "C20–N24": 1.46, "N24–C25": 1.45, "Mo1–N29": 1.74}, "bader_charge_e": -0.97, "bader_charges_e": {"Mo1": 1.38, "C2": 0.3, "N6": -1.07, "C7": 0.33, "C11": 0.3, "N15": -1.08, "C16": 0.3, "C20": 0.32, "N24": -1.07, "C25": 0.34, "N29": -1.0}, "work_function_eV": {"clean": 4.16, "with_it": 3.48}, "d_band_centre_of_the_bonded_atoms_when_clean_eV": -0.31, "largest_move_of_a_slab_atom_Å": 0.17, "wavenumbers_cm-1": "116i 54 64 82 93 103 109 123 131 155 163 179 190 217 224 239 249 266 272 279 284 297 309 322 335 347 350 439 485 508 509 536 863 907 910 936 1004 1008 1029 1045 1055 1062 1086 1100 1104 1105 1118 1141 1182 1194 1226 1344 1369 1374 1381 1393 1393 1404 1410 1411 1418 1422 1427 1432 1435 1438 1440 1447 1451 2746 2828 2845 2854 2856 2863 2867 2871 2898 2903 2907 2920 2922 2948 3017 3024 3031 3051", "structure_Å": "Mo1 0.00 0.00 1.88; C2 -1.42 3.22 2.59; H3 -2.25 2.63 2.19; H4 -1.78 4.25 2.81; H5 -1.12 2.78 3.56; N6 -0.29 3.25 1.66; C7 0.80 3.97 2.30; H8 0.99 3.57 3.32; H9 0.58 5.06 2.41; H10 1.78 3.86 1.78; C11 1.34 -2.59 2.67; H12 1.27 -2.46 3.76; H13 1.48 -3.67 2.46; H14 2.22 -2.05 2.30; N15 0.11 -2.11 2.02; C16 -1.03 -2.75 2.71; H17 -1.01 -2.52 3.79; H18 -1.98 -2.39 2.30; H19 -0.96 -3.85 2.59; C20 2.37 0.58 3.67; H21 2.71 1.58 4.02; H22 2.85 0.38 2.70; H23 2.72 -0.17 4.40; N24 0.92 0.56 3.54; C25 0.25 0.79 4.81; H26 -0.84 0.74 4.69; H27 0.52 1.77 5.24; H28 0.55 0.02 5.55; N29 -1.73 0.13 1.77; Mo(s) 2.08 0.09 -0.27; Mo(s) -2.04 0.07 -0.26; Mo(s) 0.08 -2.00 -0.16; Mo(s) 0.07 2.21 -0.14"}}, "notes": ["Whatever has over nine atoms other than H is in a wider cell than the rest. Each energy is taken against its own cell's clean slab."], "run_times": ["a search for a fragment's poses with the learned potential PET-MAD (191 atoms): 1,844 s on 16 vCPUs (AMD EPYC).", "a search for a step's saddles with the learned potential PET-MAD (191 atoms): 3,362 s on 16 vCPUs (Intel Xeon).", "rev-vdW-DF2 search for a saddle and its ends in our DFT code, with the learned potential PET-MAD choosing the steps (191 atoms): 8,270 s on 16 vCPUs (Intel Xeon).", "rev-vdW-DF2 relaxation of a slab in our DFT code (162 atoms): 446 s on 16 vCPUs (Intel Xeon).", "rev-vdW-DF2 single point on a slab in our DFT code, with a search for lower electronic states, 3 runs (162 to 191 atoms): 199 to 901 s each on 16 vCPUs (AMD EPYC, Intel Xeon).", "r²SCAN+rVV10 single point on a slab in our DFT code, with a search for lower electronic states, 2 runs (162 to 191 atoms): 362 to 519 s each on 16 vCPUs (AMD EPYC, Intel Xeon).", "optB88-vdW single point on a slab in our DFT code, with a search for lower electronic states, 2 runs (162 to 191 atoms): 121 to 466 s each on 16 vCPUs (AMD EPYC, Intel Xeon).", "RPBE single point on a slab in our DFT code, with a search for lower electronic states, 2 runs (162 to 191 atoms): 85 to 101 s each on 16 vCPUs (AMD EPYC, Intel Xeon).", "searches for saddles and their ends with a learned potential, and not DFT (191 atoms): 29 s on one shared H100.", "rev-vdW-DF2 force constants of an adsorbate by finite differences in our DFT code, 5 runs (191 atoms): 2,206 to 6,309 s each on 16 vCPUs (AMD EPYC, Intel Xeon)."]}